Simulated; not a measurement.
{"formula": "MnGaF5·2H2O", "space_group": "Imma", "property": "band gap and magnetic moments under pressure", "method": {"name": "r²SCAN+U (U = 1.7 eV on Mn), from cells of slightly less and more volume with the shape and atoms relaxed, at 0 K", "program": "dft", "known_error": "In our tests of r²SCAN on nine mostly stiff crystals without moments, the gap's dE/d ln V was on average 1.0 eV from the measured one and its dE/dP 7 meV per GPa, though a soft crystal's error per GPa can be many times that, and those tests say nothing of a magnet's slopes."}, "notes": ["The remaining notes are on the crystal's structure and ground state.", "In our tests on five chlorides and bromides, the gap in r²SCAN with a U was up to 1.5 eV too narrow. We have tested no fluoride, whose gap may be several eV too narrow.", "r²SCAN+U can choose the wrong magnetic order, or give one to a crystal that really has none."], "values": {"gap_slope_with_pressure_meV_per_GPa": -35.4, "gap_slope_with_log_volume_eV": 2.06, "least_direct_gap_slope_with_log_volume_eV": 2.08, "log_moment_slope_with_log_volume": 0.01, "hydrostatic_bulk_modulus_GPa": 58.2}, "structure": {"cell": {"a": 7.515, "b": 10.771, "c": 6.6}, "sites": [["Mn", "4a", 0, 0, 0], ["Ga", "4c", 0.25, 0.25, 0.25], ["O", "8h", 0, 0.072, 0.6971], ["H", "16j", 0.1031, 0.0928, 0.6149], ["F", "4e", 0, 0.25, 0.3152], ["F", "16j", 0.2145, 0.1263, 0.0535]], "relaxed_in": "r²SCAN+U (U = 1.7 eV on Mn)", "starting_structure": "a calculated one from the Materials Project"}, "ground_state": {"method": "r²SCAN+U", "program": "dft", "energy_above_hull_meV_per_atom": 0, "band_gap_eV": 3.86, "magnetic_order": "antiferromagnetic"}, "notes_on_the_results": {"notes": ["With 2% less and more volume (steps of 0.02 in ln V), and the shape and atoms relaxed, in the same magnetic order, the pressure changes by +1.23 and −1.10 GPa, which is a bulk modulus of 58.2 GPa. Each 1% of volume changes a by 0.08%, b by 0.37% and c by 0.55%.", "The r²SCAN+U gap changes by −43 meV when squeezed and by +39 meV when stretched, so dE/d ln V is 2.06 eV and dE/dP is −35.4 meV per GPa.", "The least direct gap changes by −43 meV when squeezed and by +41 meV when stretched, so its dE/d ln V is 2.08 eV and its dE/dP is −35.8 meV per GPa.", "The integral of the spin density's size, which is 0.38 μB per atom, changes by −0.02% when squeezed and by +0.01% when stretched, so d ln m/d ln V is 0.01."]}, "run_times": {"this_property": ["r²SCAN+U relaxation in a fixed cell, 6 runs (26 atoms, 144 k-points, spin-polarised): from 26 s (2 steps) to 63 s (6 steps) on 16 vCPUs (AMD EPYC), summing to 4.0 min.", "r²SCAN+U single point with band energies, 3 runs (26 atoms, 144 k-points, spin-polarised): from 18 s (bands at 51 k-points) to 31 s (bands at 52 k-points) on 16 vCPUs (AMD EPYC), summing to 74 s.", "Together these used 83 vCPU-minutes."]}}